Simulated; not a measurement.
{"formula": "NbO(AsO4)", "space_group": "P4/n", "property": "Seebeck coefficient against doping and temperature", "of": {"carriers": "electrons"}, "method": {"name": "Boltzmann equation at a constant relaxation time, on r²SCAN's bands with spin–orbit coupling", "program": "The DFT code and BoltzTraP2 26.3.1", "known_error": "In our only tests with gaps over 1 eV in r²SCAN, on three oxides and TiCoSb, whose gaps reach 2.2 eV, it fell short of all 14 measured coefficients, typically by a third."}, "notes": ["BoltzTraP2 interpolated the bands from 165 k-points that symmetry leaves distinct, and misses further points near the edges by about 1 meV.", "Each mass is that of one parabolic band with as many electrons and the same conductivity or Seebeck coefficient.", "While one sign of carrier conducts, the coefficient depends on how the relaxation time changes with energy, and not on its length. The second set of values has scattering in proportion to the density of states, which in doped crystals missed measurements by more, nearly always falling short, and sometimes had the wrong sign.", "The highest power factor is sought among the dopings of 10¹⁷ to 10²¹ per cm³ that give the coefficient the carriers' own sign, and leave the Fermi level within 0.5 eV of the gap.", "Doping only moves the Fermi level in the static crystal's bands, which is crude at 10²¹ per cm³. Phonon drag and polarons are left out, and whether the crystal can be so doped or so heated isn't calculated.", "The remaining notes are on the crystal's structure and ground state.", "In a wide-gap oxide of Ti, V, Nb, Ta, Mo or W, the gap in r²SCAN is typically 0 to 15% below the measured edge of absorption, by our tests."], "caution": "Some of these results are doubtful; see the notes after them.", "values": {"net_doping_per_cm3": [1e+18, 1e+19, 1e+20, 1e+21], "seebeck_coefficient_microvolt_per_K": {"300 K": [-515, -319, -143, -37], "600 K": [-611, -414, -223, -66], "900 K": [-664, -466, -271, -94]}, "seebeck_coefficient_with_scattering_by_density_of_states_microvolt_per_K": {"300 K": [-456, -262, -94, -15], "600 K": [-548, -350, -163, -24], "900 K": [-603, -405, -212, -44]}, "seebeck_coefficient_by_axis_microvolt_per_K": {"a": {"300 K": [-515, -320, -143, -37], "600 K": [-612, -415, -224, -66], "900 K": [-664, -466, -271, -94]}, "c": {"300 K": [-503, -307, -128, -13], "600 K": [-585, -388, -196, -60], "900 K": [-649, -452, -259, -123]}}, "conductivity_over_relaxation_time_1e18_per_ohm_m_s": {"300 K": [0.034, 0.34, 3.3, 25], "600 K": [0.031, 0.3, 2.9, 22], "900 K": [0.025, 0.25, 2.4, 17]}, "conductivity_over_relaxation_time_by_axis_1e18_per_ohm_m_s": {"a": {"300 K": [0.049, 0.49, 4.7, 36], "600 K": [0.044, 0.44, 4.3, 32], "900 K": [0.036, 0.36, 3.5, 25]}, "c": {"300 K": [0.0047, 0.047, 0.42, 1.7], "600 K": [0.0036, 0.036, 0.33, 1.7], "900 K": [0.0027, 0.026, 0.25, 1.5]}}, "fermi_level_above_the_conduction_band_bottom_eV": {"300 K": [-0.09, -0.03, 0.06, 0.25], "600 K": [-0.24, -0.12, 0.01, 0.23], "900 K": [-0.42, -0.24, -0.05, 0.19]}, "conductivity_mass_in_electron_masses": {"300 K": [0.82, 0.82, 0.86, 1.1], "600 K": [0.92, 0.92, 0.96, 1.3], "900 K": [1.1, 1.1, 1.2, 1.6]}, "seebeck_mass_in_electron_masses": {"300 K": [1.2, 1.2, 1.2, 1.2], "600 K": [1.2, 1.2, 1.3, 1.1], "900 K": [1.2, 1.2, 1.2, 1.1]}, "highest_power_factor_over_relaxation_time_1e10_W_per_m_K2_s": {"300 K": 6.8, "600 K": 17, "900 K": 22}, "doping_at_that_power_factor_per_cm3": {"300 K": 1e+20, "600 K": 3e+20, "900 K": 3e+20}, "seebeck_coefficient_at_that_power_factor_microvolt_per_K": {"300 K": -128, "600 K": -152, "900 K": -176}, "gap_of_these_bands_eV": 3.66}, "structure": {"origin_choice": 2, "cell": {"a": 6.569, "c": 4.083}, "sites": [["Nb", "2c", 0.25, 0.25, 0.2932], ["As", "2a", 0.25, 0.75, 0], ["O", "2c", 0.25, 0.25, 0.7257], ["O", "8g", 0.0464, 0.6974, 0.7675]], "relaxed_in": "r²SCAN", "starting_structure": "a calculated one, made by putting other elements into a structure from the Materials Project or the Crystallography Open Database and relaxing it with the learned potential PET-OMat"}, "ground_state": {"method": "r²SCAN", "program": "dft", "energy_above_hull_meV_per_atom": 0, "magnetic_order": "none"}, "notes_on_the_results": {"notes": ["The bands have a gap of 3.66 eV, against a gap of 3.66 eV without spin–orbit coupling.", "Within 0.3 eV of their bottom, the conduction bands have minima at Γ (one valley).", "The values without an axis are for grains of all orientations side by side. It can conduct under 5% as well along c as it does at best, so the coefficient there is of little use."]}, "run_times": {"this_property": ["r²SCAN+SOC single point with band energies, 3 runs (14 atoms, 48 k-points): from 8 s (bands at 36 k-points) to 31 s (bands at 126 k-points) on 16 vCPUs, summing to 52 s.", "BoltzTraP2, band interpolation and Boltzmann transport (14 atoms, 17 bands, 165 irreducible k-points): 7 s on 4 vCPUs (AMD EPYC).", "BoltzTraP2, band interpolation and search for valleys (14 atoms, 17 bands, 165 irreducible k-points): 2 s on 4 vCPUs (AMD EPYC).", "Together these used 14 vCPU-minutes."]}}